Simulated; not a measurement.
{"formula": "KLaO2", "space_group": "R-3m", "property": "spin–orbit splittings at the band edges", "method": {"name": "r²SCAN with spin–orbit coupling", "program": "dft", "known_error": "In our tests on 11 semiconductors with no atom heavier than tellurium, r²SCAN's split-off energies were typically 5% under the measured ones (in Carrier and Wei, arXiv:cond-mat/0403409), while its gaps are usually too narrow, and its spin splittings have had only one test against measurement (Sakano et al., arXiv:1205.3005)."}, "notes": ["The bands, and so the gap, were made self-consistent with spin–orbit coupling, with no atom moved.", "The crystal has an inversion, which with time reversal keeps every level twofold, so no band's spins are split.", "Coordinates of k are in the reciprocal axes of the conventional cell.", "The remaining notes are on the crystal's structure and ground state.", "The gap in r²SCAN is typically 20 to 30% too narrow, by our tests."], "values": {"r²SCAN_gap_without_the_coupling_eV": 4.24, "r²SCAN_gap_with_the_coupling_eV": 4.16, "valence_top_at": "zone-boundary point k = (0, 0.5, 1)", "conduction_bottom_at": "zone-boundary point k = (0, 0.5, 1)", "valence_spin_splitting_meV": 0, "valence_spin_splitting_coefficient_α_eV_Å": 0, "conduction_spin_splitting_meV": 0, "conduction_spin_splitting_coefficient_α_eV_Å": 0}, "structure": {"cell": {"a": 3.717, "c": 18.651}, "sites": [["K", "3a", 0, 0, 0], ["La", "3b", 0, 0, 0.5], ["O", "6c", 0, 0, 0.2311]], "relaxed_in": "r²SCAN", "starting_structure": "a measured one from the Crystallography Open Database"}, "ground_state": {"method": "r²SCAN", "program": "dft", "energy_above_hull_meV_per_atom": 0, "magnetic_order": "none"}, "notes_on_the_results": {"notes": ["Without the coupling, the valence edge at the zone-boundary point k = (0, 0.5, 1) has three levels within 269 meV. With it, the second pair of levels there lies 156 meV lower than the first, and the third 386 meV lower. The closest fit to one threefold level has a split-off energy of 215 meV. That doesn't count as a value, since the fit misses one of the levels by 34 meV.", "Without the coupling, the conduction edge isn't a threefold level that lies clear of the other bands, so it gets no split-off energy."]}, "run_times": {"this_property": ["r²SCAN+SOC single point with band energies (4 atoms, 108 k-points, with a search for the band edges over many further k-points): 6 s on 4 vCPUs (AMD EPYC)."]}}